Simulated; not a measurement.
{"formula": "LiTiCoGe", "space_group": "F-43m", "property": "spin–orbit splittings at the band edges", "method": {"name": "r²SCAN with spin–orbit coupling", "program": "our DFT code", "known_error": "In our tests on 11 semiconductors with no atom heavier than tellurium, r²SCAN's split-off energies were typically 5% under the measured ones (in Carrier and Wei, arXiv:cond-mat/0403409), while its gaps are usually too narrow, and its spin splittings have had only one test against measurement (Sakano et al., arXiv:1205.3005)."}, "notes": ["The bands, and so the gap, were made self-consistent with spin–orbit coupling, with no atom moved.", "The remaining notes are on the crystal's structure and ground state.", "In an intermetallic compound, boride, carbide or silicide of a transition metal, the gap in r²SCAN can be too wide as well as too narrow."], "structure": {"cell": {"a": 5.785}, "sites": [["Li", "4a", 0, 0, 0], ["Ti", "4c", 0.25, 0.25, 0.25], ["Co", "4b", 0.5, 0.5, 0.5], ["Ge", "4d", 0.75, 0.75, 0.75]], "relaxed_in": "r²SCAN", "starting_structure": "a calculated one from the Open Quantum Materials Database"}, "values": {"r²SCAN_gap_without_the_coupling_eV": 1.41, "r²SCAN_gap_with_the_coupling_eV": 1.4, "valence_top_at": "L", "conduction_bottom_at": "X", "valence_spin_splitting_meV": 0, "valence_spin_splitting_coefficient_α_eV_Å": 0.06, "conduction_spin_splitting_meV": 0, "conduction_spin_splitting_coefficient_α_eV_Å": "under 0.05"}, "ground_state": {"method": "r²SCAN", "program": "our DFT code", "energy_above_hull_meV_per_atom": 0, "magnetic_order": "none"}, "repeats": [{"of": "a study of the band edges with spin–orbit coupling", "report": ["VASP calculated the crystal again in r²SCAN with spin–orbit coupling, self-consistently and with no atom moved. VASP's levels were taken at the k-points of our DFT code's edges. The bands without the coupling are our DFT code's, and so is the finding of which levels have opposed spins.", "Band gap with the coupling: 1.40 eV, indirect, from L to X.", "Without the coupling, neither edge is a threefold level that lies clear of the other bands, so no split-off energy is given.", "Spins at the valence edge: the band's two branches lie within 1 meV of each other. Near L they part by 2αk, with a linear coefficient α of 0.07 eV Å along [1 0 −1], under 0.05 roughly along [1 −3 1], and next to nothing at right angles to both.", "Spins at the conduction edge: the band's two branches lie within 1 meV of each other. Near X they have no splitting that is linear in k, or one with a coefficient under 0.05 eV Å. The fit gives about 0.037, which is too small for this tool to resolve."]}], "notes_on_the_results": {"notes": ["Without the coupling, neither edge is a threefold level that lies clear of the other bands, so no split-off energy is given.", "Spins at the valence edge: the band's two branches lie within 1 meV of each other. Near L they part by 2αk, with a linear coefficient α of 0.06 eV Å across [1 1 1] and next to nothing along it. The two branches carry next to no spin.", "Spins at the conduction edge: the band's two branches lie within 1 meV of each other. Near X they have no splitting that is linear in k, or one with a coefficient under 0.05 eV Å. The fit gives about 0.039, which is too small to be resolved here."]}, "run_times": {"this_property": ["Our DFT code, r²SCAN+SOC single point with band energies (4 atoms, 6×6×6 k-mesh, with a search for the band edges over many further k-points): 9 s on 4 vCPUs (Intel Xeon)."]}}